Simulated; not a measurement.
{"formula": "RhGeS", "space_group": "P2_1", "property": "relaxed structure and formation energy", "method": {"name": "r²SCAN", "program": "dft", "known_error": "On compounds other than oxides and halides in our tests, it missed measured formation enthalpies by 0.06 eV per atom and volumes by 1.6% on average. Its competing phases and elements may have used any of our builds. Put on one zero, their energies agreed within 0.13 meV per atom in nine of ten, but about one magnetic run in fifty ended in another state."}, "notes": ["A learned potential took the relaxation's first steps, and DFT finished it. No distortion of lower symmetry was looked for, except any that an order of spins or orbitals brings, so the crystal may be unstable against one.", "The hull is built from a list of measured and predicted phases of these elements, in the same method. Most of those were relaxed by a learned potential and then loosely by DFT, which in a few left the potential's cell as it was.", "In our tests the cohesive energies of 22 transition metals missed by 0.4 eV per atom on average, and a compound carries its elements' errors in proportion.", "A label such as Ge1 counts that element's sites, in the structure's order.", "The formation energy is relative to fcc Rh, diamond Ge and orthorhombic S₈."], "caution": "Some of these results are doubtful; see the notes after them.", "structure": {"cell": {"a": 5.976, "b": 5.961, "c": 6.061, "beta": 113.91}, "sites": [["Ge", "2a", 0.1545, 0, 0.1185], ["Ge", "2a", 0.3396, 0.4964, 0.4335], ["Rh", "2a", 0.2621, 0.1305, 0.5487], ["Rh", "2a", 0.2852, 0.6296, 0.0349], ["S", "2a", 0.1532, 0.7449, 0.6224], ["S", "2a", 0.3355, 0.2502, 0.9365]], "relaxed_in": "r²SCAN", "before_relaxation": {"source": "a guess, made by putting other elements into a known structure and scaling its cell", "space_group": "P2_1", "cell": {"a": 5.981, "b": 5.954, "c": 6.081, "beta": 113.24}, "sites": [["Ge", "2a", 0.1517, 0, 0.1245], ["Ge", "2a", 0.3411, 0.4961, 0.4327], ["Rh", "2a", 0.2612, 0.1315, 0.552], ["Rh", "2a", 0.2851, 0.6317, 0.0358], ["S", "2a", 0.1527, 0.747, 0.6256], ["S", "2a", 0.3361, 0.2542, 0.9397]]}}, "values": {"formation_energy_eV_per_atom": -0.591, "energy_above_hull_meV_per_atom": 16, "cohesive_energy_eV_per_atom": 4.68, "band_gap_eV": 0.59, "gap_is_direct": false, "least_direct_gap_eV": 0.75, "density_g_per_cm3": 6.99, "volume_Å3_per_atom": 16.45, "magnetic_order": "none", "dimensions_of_bonding": 3, "is_polar": true, "nearest_neighbours_Å": {"Rh–S": 2.32, "Ge–S": 2.36, "Rh–Ge": 2.39}, "neighbours": {"Ge1": "1 S at 2.36 Å and 3 Rh (1 at 2.46, 1 at 2.53 and 1 at 2.54 Å) [2 more S at 3.18 to 3.21 Å]", "Ge2": "3 Rh (1 at 2.39, 1 at 2.44 and 1 at 2.47 Å) and 1 S at 2.40 Å [1 more S at 3.20 Å]", "Rh1": "3 S (1 at 2.32, 1 at 2.37 and 1 at 2.48 Å), 3 Ge (1 at 2.39, 1 at 2.47 and 1 at 2.54 Å) and 1 Rh at 2.86 Å", "Rh2": "3 S (1 at 2.32, 1 at 2.39 and 1 at 2.40 Å), 3 Ge (1 at 2.44, 1 at 2.46 and 1 at 2.53 Å) and 1 Rh at 2.86 Å", "S1": "3 Rh (1 at 2.37, 1 at 2.40 and 1 at 2.48 Å) and 1 Ge at 2.40 Å [SRh₃Ge tetrahedron, angles 103 to 120°]", "S2": "3 Rh (2 at 2.32 and 1 at 2.39 Å) and 1 Ge at 2.36 Å"}, "shortest_distances_of_other_pairs_Å": {"Ge–Ge": 3.14}, "lowest_mixture_of_other_formulas": [{"formula": "Rh2Ge3S3", "space_group": "R-3", "share_of_atoms": 0.593, "formation_energy_eV_per_atom": -0.615, "structure_is_from": "the Materials Project"}, {"formula": "RhGe", "space_group": "Pnma", "share_of_atoms": 0.222, "formation_energy_eV_per_atom": -0.558, "structure_is_from": "the Materials Project"}, {"formula": "Rh2S3", "space_group": "Pbcn", "share_of_atoms": 0.185, "formation_energy_eV_per_atom": -0.626, "structure_is_from": "the Materials Project"}], "energy_above_that_mixture_meV_per_atom": 13}, "notes_on_the_results": {"notes": ["With a gap as narrow as this crystal's, r²SCAN can put the wrong valley lowest, as it does in Ge.", "Through its 3 S, each Rh shares corners with 6 Rh (Rh–S–Rh 76 to 124°). That count leaves out Ge.", "The crystal lies 16 meV per atom above another structure of this formula, one built by analogy in space group Pbca. That structure has a formation energy of −0.607 eV per atom and 16.3 Å³ per atom, and is listed with 24 atoms in its primitive cell. On its own mesh of k-points, that structure's gap is 0.6 eV in r²SCAN (a full calculation, which looks between those k-points, may find it up to 1 eV narrower, or closed).", "No moments survive from a start with parallel spins.", "The band gap is indirect, from a point near k = (0.5, 0.36, 0) to the zone-boundary point k = (0, 0, 0.5). The least direct gap lies at the zone-boundary point k = (0, 0, 0.5). Here k is in the reciprocal axes of the conventional cell.", "At its size, the gap in r²SCAN is typically 20 to 40% too narrow, by our tests, and can be under half the real one."]}, "run_times": {"relaxation_and_ground_state": ["The learned potential PET-MAD, first guess at the structure, which DFT may not use (12 atoms): 12 s on 4 vCPUs (AMD EPYC).", "r²SCAN single point, 2 runs (12 atoms): 32 s (192 k-points) and 34 s (48 k-points, spin-polarised) on 4 vCPUs (AMD EPYC).", "r²SCAN single point (12 atoms, 256 k-points): 14 s on 16 vCPUs (AMD EPYC).", "r²SCAN relaxation (12 atoms, 96 k-points, 6 steps): 16 s on 16 vCPUs (AMD EPYC).", "r²SCAN single point with band energies, 2 runs (12 atoms, 120 k-points): 17 s (bands at 72 k-points) and 29 s (bands at 201 k-points) on 16 vCPUs (AMD EPYC).", "r²SCAN single point with band energies (12 atoms, 120 k-points, bands at 33 k-points): 40 s on 4 vCPUs (AMD EPYC).", "Together these used 28 vCPU-minutes."]}}